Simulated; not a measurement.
{"series": "CH3C(CH)CH3* → CH3C(C)CH3* + H*, on the clean faces of conductors", "what_changes": "the face", "about": "These values are gathered from the members' own records, and the series may have further members that aren't given here. A pair of members is compared in the methods that have both. The methods disagree on it if two put it in opposite orders, each by more than any stated margin, and it's otherwise too close to tell if one is within that margin. Signs are counted likewise. A percentage is null where the mean size is within the margin. Agreement between methods doesn't show that they're right.", "quantities": [{"quantity": "the reaction's energy, in eV", "methods_and_checks": ["Plane-wave PAW DFT. rev-vdW-DF2 made the structures and vibrations, from starts that learned potentials proposed, and r²SCAN+rVV10, optB88-vdW and RPBE are single points on those structures. optB88-vdW is close kin to rev-vdW-DF2, so their agreement shows little, and RPBE has no dispersion, so it binds large fragments too weakly. A star marks what is adsorbed. Each fragment is alone in its cell on a clean face, where a film that grows is crowded and rough. Energies are electronic, with no zero-point energy unless they say so. Against 9 binding energies of H, O and small molecules on Ru, Rh and Ir, derived from measurements, the mean absolute error was 0.33 eV (29% of the mean size) in rev-vdW-DF2, 0.49 (43%) in r²SCAN+rVV10, 0.33 (29%) in optB88-vdW and 0.29 (25%) in RPBE. In rev-vdW-DF2, all of them were too strong. RPBE's error is mostly that of NH₃ and two alkanes, which it binds too weakly or not at all. In rev-vdW-DF2, 7 differences between them of over 0.2 eV (0.61 on average) were 25% off, and 100% had the right sign. So rev-vdW-DF2 missed our pass mark (0.2 eV and 25%, with differences under 50% off and 85% right in sign). Trends between faces are barely tested. No measured case had a halogen, a precursor or a large ligand, or was on Mo or a compound."], "members": [{"member": "Al₃Ti(110)", "rev-vdW-DF2": 0.17, "r²SCAN+rVV10": 0.23, "optB88-vdW": 0.12, "RPBE": 0.36}, {"member": "CoAl(110)", "rev-vdW-DF2": -0.65, "r²SCAN+rVV10": -0.76, "optB88-vdW": -0.6, "RPBE": -0.67}, {"member": "D0₂₃-ZrAl₃(110)", "rev-vdW-DF2": 0.29, "r²SCAN+rVV10": 0.35, "optB88-vdW": 0.25, "RPBE": 0.59}, {"member": "Ir(111)", "rev-vdW-DF2": -0.61, "r²SCAN+rVV10": -0.75, "optB88-vdW": -0.55, "RPBE": -0.65}, {"member": "Mo(110)", "rev-vdW-DF2": -0.44, "r²SCAN+rVV10": -0.5, "optB88-vdW": -0.46, "RPBE": -0.51}, {"member": "Mo₅Si₃(110)", "rev-vdW-DF2": -0.29, "r²SCAN+rVV10": -0.36, "optB88-vdW": -0.29, "RPBE": -0.21}, {"member": "Ni(111)", "rev-vdW-DF2": -0.42, "r²SCAN+rVV10": -0.32, "optB88-vdW": -0.42, "RPBE": -0.46}, {"member": "Rh(111)", "rev-vdW-DF2": -0.51, "r²SCAN+rVV10": -0.55, "optB88-vdW": -0.48, "RPBE": -0.53}, {"member": "Ru(0001)", "rev-vdW-DF2": -0.51, "r²SCAN+rVV10": -0.55, "optB88-vdW": -0.5, "RPBE": -0.53}, {"member": "Ru(10-11)", "rev-vdW-DF2": -0.58, "r²SCAN+rVV10": -0.62, "optB88-vdW": -0.54, "RPBE": -0.57}, {"member": "Ru(10-15)", "rev-vdW-DF2": -0.55, "r²SCAN+rVV10": -0.67, "optB88-vdW": -0.4, "RPBE": -0.1}, {"member": "RuAl(110)", "rev-vdW-DF2": -0.5, "r²SCAN+rVV10": -0.63, "optB88-vdW": -0.44, "RPBE": -0.52}, {"member": "TaSi₂(10-12)", "rev-vdW-DF2": -0.05, "r²SCAN+rVV10": -0.01, "optB88-vdW": -0.04, "RPBE": 0.15}, {"member": "W(110)", "rev-vdW-DF2": -0.51, "r²SCAN+rVV10": -0.62, "optB88-vdW": -0.52, "RPBE": -0.6}, {"member": "β-Mo₂N(001)", "rev-vdW-DF2": -0.48, "r²SCAN+rVV10": -0.41, "optB88-vdW": -0.41, "RPBE": -0.5}, {"member": "γ-TiAl(110)", "rev-vdW-DF2": -0.48, "r²SCAN+rVV10": -0.51, "optB88-vdW": -0.5, "RPBE": -0.38}], "agreement": {"margin": 0.05, "all methods but RPBE": {"on_each_member's_sign": {"agree": 15, "disagree": 0, "too_close_to_tell": 1}, "on_each_pair's_order": {"agree": 77, "disagree": 6, "too_close_to_tell": 37}}, "all methods": {"on_each_member's_sign": {"agree": 15, "disagree": 0, "too_close_to_tell": 1}, "on_each_pair's_order": {"agree": 74, "disagree": 11, "too_close_to_tell": 35}}, "r²SCAN+rVV10 against rev-vdW-DF2": {"on_each_member's_sign": {"agree": 15, "disagree": 0, "too_close_to_tell": 1}, "on_each_pair's_order": {"agree": 89, "disagree": 0, "too_close_to_tell": 31}, "mean_difference": -0.035, "mean_absolute_difference_as_percent_of_the_mean_size": 17.3, "mean_absolute_difference_in_changes_between_members_as_percent_of_their_mean_size": 32.9}, "optB88-vdW against rev-vdW-DF2": {"on_each_member's_sign": {"agree": 15, "disagree": 0, "too_close_to_tell": 1}, "on_each_pair's_order": {"agree": 80, "disagree": 2, "too_close_to_tell": 38}, "mean_difference": 0.0212, "mean_absolute_difference_as_percent_of_the_mean_size": 8.8, "mean_absolute_difference_in_changes_between_members_as_percent_of_their_mean_size": 20.1}, "RPBE against rev-vdW-DF2": {"on_each_member's_sign": {"agree": 15, "disagree": 0, "too_close_to_tell": 1}, "on_each_pair's_order": {"agree": 80, "disagree": 6, "too_close_to_tell": 34}, "mean_difference": 0.0619, "mean_absolute_difference_as_percent_of_the_mean_size": 23.7, "mean_absolute_difference_in_changes_between_members_as_percent_of_their_mean_size": 56.9}}}, {"quantity": "the barrier, as the rise from the reactants to the highest of them, the top and the products, in eV", "methods_and_checks": ["Plane-wave PAW DFT. rev-vdW-DF2 made the structures and vibrations, from starts that learned potentials proposed, and r²SCAN+rVV10, optB88-vdW and RPBE are single points on those structures. optB88-vdW is close kin to rev-vdW-DF2, so their agreement shows little, and RPBE has no dispersion, so it binds large fragments too weakly. A star marks what is adsorbed. Each fragment is alone in its cell on a clean face, where a film that grows is crowded and rough. Energies are electronic, with no zero-point energy unless they say so. Against 15 barriers of small molecules on Ru, Rh, Ir and NiAl, derived from measurements (three are those of functionals that match molecular beams, one of them RPBE), the mean absolute error was 0.41 eV (46% of the mean size) in rev-vdW-DF2, 0.50 (55%) in r²SCAN+rVV10, 0.35 (39%) in optB88-vdW and 0.16 (18%) in RPBE. On average rev-vdW-DF2 put the 7 from the gas 0.56 eV (77%) too low, the 5 splittings on the surface 0.29 eV (31%) too low and the 3 recombinations 0.28 eV (22%) too high. In rev-vdW-DF2, 29 differences between them of over 0.2 eV (0.87 on average) were 58% off, and 86% had the right sign. So rev-vdW-DF2 missed our pass mark (0.2 eV and 25%, with differences under 50% off and 85% right in sign). RPBE met it. Trends between faces are barely tested. No measured case had a halogen, a precursor or a large ligand, or was on Mo or a silicide."], "members": [{"member": "Al₃Ti(110)", "rev-vdW-DF2": 0.48, "r²SCAN+rVV10": 0.56, "optB88-vdW": 0.5, "RPBE": 0.57}, {"member": "CoAl(110)", "rev-vdW-DF2": 0.06, "r²SCAN+rVV10": 0.06, "optB88-vdW": 0.07, "RPBE": 0.0}, {"member": "D0₂₃-ZrAl₃(110)", "rev-vdW-DF2": 0.86, "r²SCAN+rVV10": 0.97, "optB88-vdW": 0.9, "RPBE": 1.13}, {"member": "Ir(111)", "rev-vdW-DF2": 0.02, "r²SCAN+rVV10": 0.0, "optB88-vdW": 0.1, "RPBE": 0.0}, {"member": "Mo(110)", "rev-vdW-DF2": 0.43, "r²SCAN+rVV10": 0.46, "optB88-vdW": 0.42, "RPBE": 0.37}, {"member": "Mo₅Si₃(110)", "rev-vdW-DF2": 0.74, "r²SCAN+rVV10": 0.8, "optB88-vdW": 0.8, "RPBE": 0.91}, {"member": "Ni(111)", "rev-vdW-DF2": 0.27, "r²SCAN+rVV10": 0.33, "optB88-vdW": 0.28, "RPBE": 0.26}, {"member": "Rh(111)", "rev-vdW-DF2": 0.11, "r²SCAN+rVV10": 0.11, "optB88-vdW": 0.15, "RPBE": 0.11}, {"member": "Ru(0001)", "rev-vdW-DF2": 0.11, "r²SCAN+rVV10": 0.11, "optB88-vdW": 0.12, "RPBE": 0.09}, {"member": "Ru(10-11)", "rev-vdW-DF2": 0.15, "r²SCAN+rVV10": 0.16, "optB88-vdW": 0.16, "RPBE": 0.09}, {"member": "Ru(10-15)", "rev-vdW-DF2": 0.29, "r²SCAN+rVV10": 0.3, "optB88-vdW": 0.3, "RPBE": 0.32}, {"member": "RuAl(110)", "rev-vdW-DF2": 0.26, "r²SCAN+rVV10": 0.25, "optB88-vdW": 0.32, "RPBE": 0.27}, {"member": "TaSi₂(10-12)", "rev-vdW-DF2": 0.92, "r²SCAN+rVV10": 1.05, "optB88-vdW": 0.98, "RPBE": 1.19}, {"member": "W(110)", "rev-vdW-DF2": 0.34, "r²SCAN+rVV10": 0.36, "optB88-vdW": 0.33, "RPBE": 0.31}, {"member": "β-Mo₂N(001)", "rev-vdW-DF2": 0.19, "r²SCAN+rVV10": 0.22, "optB88-vdW": 0.22, "RPBE": 0.21}, {"member": "γ-TiAl(110)", "rev-vdW-DF2": 0.37, "r²SCAN+rVV10": 0.39, "optB88-vdW": 0.39, "RPBE": 0.42}], "agreement": {"margin": 0.05, "all methods but RPBE": {"on_each_member's_sign": {"agree": 15, "disagree": 0, "too_close_to_tell": 1}, "on_each_pair's_order": {"agree": 101, "disagree": 0, "too_close_to_tell": 19}}, "all methods": {"on_each_member's_sign": {"agree": 14, "disagree": 0, "too_close_to_tell": 2}, "on_each_pair's_order": {"agree": 99, "disagree": 0, "too_close_to_tell": 21}}, "r²SCAN+rVV10 against rev-vdW-DF2": {"on_each_member's_sign": {"agree": 15, "disagree": 0, "too_close_to_tell": 1}, "on_each_pair's_order": {"agree": 105, "disagree": 0, "too_close_to_tell": 15}, "mean_difference": 0.0331, "mean_absolute_difference_as_percent_of_the_mean_size": 10.5, "mean_absolute_difference_in_changes_between_members_as_percent_of_their_mean_size": 15.6}, "optB88-vdW against rev-vdW-DF2": {"on_each_member's_sign": {"agree": 15, "disagree": 0, "too_close_to_tell": 1}, "on_each_pair's_order": {"agree": 102, "disagree": 0, "too_close_to_tell": 18}, "mean_difference": 0.0275, "mean_absolute_difference_as_percent_of_the_mean_size": 8.6, "mean_absolute_difference_in_changes_between_members_as_percent_of_their_mean_size": 9.9}, "RPBE against rev-vdW-DF2": {"on_each_member's_sign": {"agree": 14, "disagree": 0, "too_close_to_tell": 2}, "on_each_pair's_order": {"agree": 102, "disagree": 0, "too_close_to_tell": 18}, "mean_difference": 0.0406, "mean_absolute_difference_as_percent_of_the_mean_size": 20.9, "mean_absolute_difference_in_changes_between_members_as_percent_of_their_mean_size": 36.7}}}]}